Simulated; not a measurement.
{"formula": "Rb2LiVO4", "space_group": "Cmc2_1", "property": "electronic permittivity and Born charges", "method": {"name": "HSE06 perturbation theory, with the ions held, on the structure from r²SCAN", "program": "dft", "known_error": "In our tests of HSE06 on 19 crystals without moments, the electronic permittivity was typically 2% from the measured one, and at worst 35% too low."}, "notes": ["The indices and the reflectance, at normal incidence, hold well below the gap and above the vibrations, and the polarisability is by Clausius and Mossotti's relation. A single permittivity is a mean over directions, and the single index and the reflectance follow from the mean electronic permittivity. The principal indices are listed lowest first, and the birefringence is their spread.", "Tensors have x along a and y in the plane of a and b, and a Born tensor is that of the atom at its site's listed position, with a row for each direction of the field. An element's sites are numbered in the structure's order.", "The structure's stability wasn't tested in HSE06.", "The remaining notes are on the crystal's structure and ground state.", "In a chromate or an alkali metal's vanadate, the gap in r²SCAN can be too wide, as four were by 15 to 23% in our tests."], "structure": {"cell": {"a": 5.859, "b": 11.684, "c": 7.878}, "sites": [["Rb", "4a", 0, 0.062, 0], ["Rb", "4a", 0, 0.3952, 0.1402], ["Li", "4a", 0, 0.2012, 0.4188], ["V", "4a", 0, 0.3091, 0.7008], ["O", "4a", 0, 0.1638, 0.6674], ["O", "4a", 0, 0.3656, 0.5002], ["O", "8b", 0.2385, 0.3535, 0.8074]], "relaxed_in": "r²SCAN", "starting_structure": "a measured one from the Crystallography Open Database"}, "values": {"electronic_permittivity": 2.7, "refractive_index": 1.64, "principal_refractive_indices": [1.63, 1.648, 1.655], "birefringence": 0.026, "reflectance_below_the_gap": 0.059, "electronic_polarisability_Å3_per_formula_unit": 11.7, "electronic_permittivity_tensor": [[2.72, 0, 0], [0, 2.66, 0], [0, 0, 2.74]], "born_charges_e": [{"site": "Rb1", "mean": 1.3, "tensor": [[1.35, 0, 0], [0, 1.33, -0.09], [0, 0.02, 1.22]]}, {"site": "Rb2", "mean": 1.26, "tensor": [[1.16, 0, 0], [0, 1.2, -0.02], [0, 0.02, 1.41]]}, {"site": "Li", "mean": 1.05, "tensor": [[1.25, 0, 0], [0, 0.72, 0.2], [0, 0.35, 1.2]]}, {"site": "V", "mean": 3.12, "tensor": [[3.18, 0, 0], [0, 2.95, 0.09], [0, 0.26, 3.25]]}, {"site": "O1", "mean": -1.65, "tensor": [[-1.02, 0, 0], [0, -2.77, -0.29], [0, -0.33, -1.18]]}, {"site": "O2", "mean": -1.64, "tensor": [[-0.96, 0, 0], [0, -1.27, 0.64], [0, 0.54, -2.69]]}, {"site": "O3", "mean": -1.72, "tensor": [[-2.48, -0.46, -0.86], [-0.4, -1.08, -0.2], [-0.87, -0.26, -1.6]]}]}, "ground_state": {"method": "r²SCAN", "program": "dft", "energy_above_hull_meV_per_atom": 0, "magnetic_order": "none"}, "run_times": {"this_property": ["HSE06 single point (16 atoms, 12 k-points): 13 s on 16 vCPUs (AMD EPYC).", "HSE06 DFPT permittivity and Born charges with their ground state (16 atoms, 12 k-points, further k-points of its own for the field's response): 52 s on 16 vCPUs (AMD EPYC).", "Together these used 17 vCPU-minutes."]}}